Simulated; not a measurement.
{"formula": "Fe3O4", "space_group": "Imma", "property": "magnetic ground state among collinear orders", "method": {"name": "r²SCAN", "program": "dft", "known_error": "On oxides and halides that come out as metals without a U in our tests, it told rightly whether a magnet has a net moment or is an antiferromagnet in 25 of 44, and gave moments to 32 of 38 that have no magnetic order."}, "notes": ["The moments are spins alone, and a site's is that within a sphere whose radius is about 0.4 of its atom's shortest bond.", "A label such as Fe1 counts that element's sites, in the structure's order.", "Without a U, r²SCAN can turn an insulating oxide or halide with moments into a metal.", "r²SCAN can give a metal moments that are too large, or that the real one lacks, and can choose the wrong order."], "caution": "Some of these results are doubtful; see the notes after them.", "values": {"magnetic_order": "ferrimagnetic", "kind_of_order_is_decided_in_this_method": true, "net_moment_μB_per_formula_unit": 4.0, "magnetisation_T": 0.64, "site_moments_μB": {"Fe1": 3.61, "Fe2": 3.61, "Fe3": -3.54, "O1": 0.06, "O2": 0.07}, "spin_polarisation_at_fermi_level_percent": -100, "whole_band_gap_of_the_insulating_spin_eV": 1.51, "list_of_orders": [{"order": "the ground state's order (spins opposed in none of the Fe–Fe pairs at 2.99 Å and all at 3.50 Å)", "energy_meV_per_magnetic_atom": -216}, {"order": "spins opposed in half of the Fe–Fe pairs at 2.99 Å and 3/4 at 3.50 Å", "energy_meV_per_magnetic_atom": -135}, {"order": "spins opposed in none of the Fe–Fe pairs at 2.99 Å and half at 3.50 Å", "energy_meV_per_magnetic_atom": -121}, {"order": "spins opposed in 2/3 of the Fe–Fe pairs at 2.99 Å and half at 3.50 Å", "energy_meV_per_magnetic_atom": -98}, {"order": "parallel spins", "energy_meV_per_magnetic_atom": 0}]}, "measured": ["The measured magnetic order is ferrimagnetic, with the tetrahedral and octahedral sites' moments antiparallel, for the crystal whose published structure has space group Fd-3m (quoted by Mathon et al., arXiv:physics/0407014, 2004).", "The measured net moment is 4.07 μB per formula unit, on a bulk sample, for the crystal whose published structure has space group Fd-3m (quoted by Kuschel et al., arXiv:1611.04402, 2016).", "A real order can be non-collinear, or repeat over a longer distance than any of the few arrangements that are calculated.", "A measured moment includes the orbital part, which a calculation without spin–orbit coupling leaves out.", "Measured on Fe3O4 (inverse spinel, Fd-3m): saturation magnetisation 0.603 T (saturation).", "Measured on Fe3O4 (magnetite): saturation moment per atom 0.6 μB (extrapolated to 0 K).", "Measured on Fe3O4 (Fd-3m): saturation moment per atom 0.586 μB (approximate)."], "structure": {"cell": {"a": 5.858, "b": 5.96, "c": 8.372}, "sites": [["Fe", "4a", 0, 0, 0], ["Fe", "4c", 0.25, 0.25, 0.25], ["Fe", "4e", 0, 0.25, 0.6255], ["O", "8h", 0, 0.0092, 0.2479], ["O", "8i", 0.238, 0.25, 1.0051]], "relaxed_in": "r²SCAN", "starting_structure": "a calculated one from the Materials Project"}, "ground_state": {"method": "r²SCAN", "program": "dft", "energy_above_hull_meV_per_atom": 0}, "notes_on_the_results": {"notes": ["By their coarse meshes of k-points, the list's energies can be several meV off.", "The polarisation is averaged over about 0.1 eV, and is negative since it favours the minority spin.", "Spins are parallel out to 2.98 Å, and opposed in all of the Fe1–Fe3 pairs at 3.45 Å and in all at 3.47 Å.", "This is the lowest state found from 11 collinear starts. The list's distances and energies, per Fe, are from rougher runs with fewer k-points, on the structure relaxed from parallel spins. With the two compared states relaxed and with the full k-points, this state lies 245 meV per Fe below parallel spins. The list leaves out further states, from −90 up.", "It is a half-metal, with its gap in the majority spin."]}}